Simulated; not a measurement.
{"formula": "Fe6Ga2B", "space_group": "P-62m", "property": "magnetic moments under pressure", "method": {"name": "r²SCAN, from cells of slightly less and more volume with the shape and atoms relaxed, at 0 K", "program": "dft", "known_error": "In our tests of r²SCAN on three strongly magnetic metals, the net moment's fall with pressure was within 12% of the measured one in two of them, but three times too small in YFe₂, and in 29 crystals whose d ln m/d ln V was 1 or more, another meta-GGA found no magnetic order in half, and typically differed by a factor of two in the rest."}, "notes": ["The remaining notes are on the crystal's structure and ground state.", "r²SCAN puts the magnetic metals Cr, Fe and Co too low in energy beside many of their compounds, so one that has been made can seem unstable, most of all where that element is among its competing phases.", "r²SCAN can give a metal moments that are too large, or that the real one lacks, and can choose the wrong order."], "values": {"log_moment_slope_with_log_volume": 0.56, "hydrostatic_bulk_modulus_GPa": 161}, "structure": {"cell": {"a": 6.432, "c": 2.912}, "sites": [["Fe", "3f", 0.2397, 0, 0], ["Fe", "3g", 0.6399, 0, 0.5], ["Ga", "2c", "1/3", "2/3", 0], ["B", "1b", 0, 0, 0.5]], "relaxed_in": "r²SCAN", "starting_structure": "a calculated one from the Alexandria database"}, "ground_state": {"method": "r²SCAN", "program": "dft", "energy_above_hull_meV_per_atom": 21, "magnetic_order": "ferromagnetic"}, "notes_on_the_results": {"notes": ["With 2% less and more volume (steps of 0.02 in ln V), and the shape and atoms relaxed, in the same magnetic order, the pressure changes by +3.36 and −3.06 GPa, which is a bulk modulus of 161 GPa. Each 1% of volume changes a by 0.33% and c by 0.33%.", "The integral of the spin density's size, which is 1.90 μB per atom, changes by −1.14% when squeezed and by +1.10% when stretched, so d ln m/d ln V is 0.56. The net moment changes by −0.139 and +0.130 μB per formula unit."]}, "run_times": {"this_property": ["r²SCAN relaxation in a fixed cell, 5 runs (9 atoms, 1,088 k-points, spin-polarised): from 16 s (1 step) to 35 s (4 steps) on 16 vCPUs (AMD EPYC), summing to 2.1 min."]}}